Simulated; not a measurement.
{"formula": "YPdBi", "space_group": "F-43m", "property": "point defect", "of": {"defect": "Pd vacancy"}, "method": {"name": "HSE06 supercell at one k-point, with the atoms held where r²SCAN left them after a search in PBEsol, and corrected for its size", "program": "VASP 6.6.1, with our DFT code for the band gap and the permittivities, and pydefect 0.10.1 for the correction", "known_error": "This sort of defect wasn't checked systematically, but donors' levels deeper than 0.1 eV were 0.3 eV from measured ones on average, and anion vacancies' 0.5 eV."}, "notes": ["The remaining notes are on the crystal's structure and ground state.", "The ground state's two gaps alone don't show whether spin–orbit coupling has inverted the bands.", "Without spin–orbit coupling, the gap in r²SCAN of a compound of Pb, Bi or Po can be far wider than the real one, as it is in PbTe and Bi₂Te₃.", "With spin–orbit coupling a gap in r²SCAN is usually too narrow, unless the bands are inverted, so it needn't be nearer the real one than the gap without."], "caution": "Some of these results are doubtful; see the notes after them.", "values": {"host_band_gap_eV": 0.3, "stable_charges": [0], "transition_levels": []}, "structure": {"cell": {"a": 6.686}, "sites": [["Y", "4a", 0, 0, 0], ["Pd", "4c", 0.25, 0.25, 0.25], ["Bi", "4b", 0.5, 0.5, 0.5]], "relaxed_in": "r²SCAN", "starting_structure": "a calculated one from the Materials Project"}, "ground_state": {"method": "r²SCAN", "program": "our DFT code", "energy_above_hull_meV_per_atom": 0, "magnetic_order": "none"}, "notes_on_the_results": {"notes": ["Charges from +2 to −2 were calculated, in a supercell of 48 atoms whose images lie 11.6 Å apart. There, at one mean-value k-point, away from Γ, VASP relaxed ten defect structures with PBEsol, and then, with r²SCAN, the best at each charge that the defect held. A relaxation stops, often at its first step in the second functional, once it is predicted to gain under 4 meV more in the first or 8 meV in the second, and that gain is counted. One that runs out of steps may have up to 50 meV left. The size correction (after Kumagai and Oba) uses a static permittivity of 19.9, from our DFT code's perturbation theory with r²SCAN. That functional gives this crystal a direct gap of only 0.18 eV, so the permittivity is a rough one, from a coarse k-mesh that avoids the points of high symmetry.", "VASP then ran HSE06 on one of the defect's structures and on the perfect cell, with the atoms held. Those are the states that were stable in r²SCAN or might become so, and the hybrid hasn't tested any other charge. The valence-band top is the perfect cell's highest level, moved by r²SCAN's step from its k-point to the true top, and the gap of 0.3 eV is HSE06's by our DFT code. These values leave out spin–orbit coupling, which narrows the ground state's gap by 0.12 eV.", "The defect is neutral at every Fermi level, with no level found in the gap. No positive state was found to be stable in the gap. No negative state was found to be stable in the gap.", "Counting from the valence-band top, the study from r²SCAN's energies, in the same gap, has no level in the gap.", "At a charge of 0, its 4 nearest Y (at first 2.90 Å away) move about 0.1 Å inwards, and its 4 nearest Bi (at first 2.90 Å away) move by under 0.05 Å on average."]}, "run_times": {"this_property": ["Our DFT code, r²SCAN single point (3 atoms, 5×5×5 k-mesh): 5 s on 4 vCPUs (AMD EPYC).", "Our DFT code, HSE06 single point with band energies, 4 runs (3 atoms, 6×6×6 k-mesh): from 14 s (bands at 1 k-point) to 19 s (bands at 2 k-points) on 16 vCPUs (AMD EPYC), summing to 68 s.", "Our DFT code, r²SCAN single point with band energies (3 atoms, 6×6×6 k-mesh, bands at 4 k-points): 6 s on 4 vCPUs (AMD EPYC).", "Our DFT code, r²SCAN DFPT permittivity and Born charges with their ground state (3 atoms, 5×5×5 k-mesh): 35 s on 4 vCPUs (AMD EPYC).", "Our DFT code, r²SCAN DFPT Γ-point phonons with their ground state (3 atoms, 5×5×5 k-mesh): 47 s on 4 vCPUs (AMD EPYC).", "pydefect, finite-size charge corrections, 8 runs: 2 to 4 s each on 4 vCPUs (AMD EPYC), summing to 20 s.", "Its runs, timed or not, include those on the perfect crystal, and the semilocal search for the defect's structures."]}}